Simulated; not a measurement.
{"formula": "Ti3MnRu2", "space_group": "P4/mmm", "property": "magnetic moments under pressure", "method": {"name": "r²SCAN, from cells of slightly less and more volume with the shape and atoms relaxed, at 0 K", "program": "dft", "known_error": "In our tests of r²SCAN on three strongly magnetic metals, the net moment's fall with pressure was within 12% of the measured one in two of them, but three times too small in YFe₂, and in 29 crystals whose d ln m/d ln V was 1 or more, another meta-GGA found no magnetic order in half, and typically differed by a factor of two in the rest."}, "notes": ["The remaining notes are on the crystal's structure and ground state.", "r²SCAN can give a metal moments that are too large, or that the real one lacks, and can choose the wrong order."], "caution": "Some of these results are doubtful; see the notes after them.", "structure": {"cell": {"a": 3.06, "c": 9.234}, "sites": [["Ti", "1a", 0, 0, 0], ["Ti", "2g", 0, 0, 0.331], ["Mn", "1d", 0.5, 0.5, 0.5], ["Ru", "2h", 0.5, 0.5, 0.1661]], "relaxed_in": "r²SCAN", "starting_structure": "a calculated one from the Open Quantum Materials Database"}, "values": {"log_moment_slope_with_log_volume": null, "hydrostatic_bulk_modulus_GPa": null}, "ground_state": {"method": "r²SCAN", "program": "dft", "energy_above_hull_meV_per_atom": 2, "magnetic_order": "antiferromagnetic"}, "notes_on_the_results": {"notes": ["Under pressure the stress doesn't follow the strain smoothly, as happens near a transition, so the numbers that follow may be far off, and don't count as results. With 2% less and more volume (steps of 0.02 in ln V), and the shape and atoms relaxed, in the same magnetic order, the pressure changes by +0.23 and −3.17 GPa, which is a bulk modulus of 85.0 GPa. Each 1% of volume changes a by 0.29% and c by 0.42%. The integral of the spin density's size, which is 0.77 μB per atom, changes by −29.78% when squeezed and by +5.44% when stretched. Those make no single slope, as where the spin state changes. The squeezed side alone gives a d ln m/d ln V of 14.89 and the stretched side 2.72, and neither counts as a result.", "Its elastic constants didn't settle whether the structure is mechanically stable, and these results are for it with its symmetry kept."]}, "run_times": {"this_property": ["r²SCAN relaxation in a fixed cell, 7 runs (12 atoms, 512 k-points, spin-polarised): from 31 s (2 steps) to 2.7 min (9 steps) on 16 vCPUs (AMD EPYC), summing to 8.6 min."]}}